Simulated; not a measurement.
{"formula": "Na2YInBr6", "space_group": "R3", "property": "band gap", "method": {"name": "HSE06, without phonons or spin–orbit coupling, but for the values that name the coupling", "program": "dft"}, "notes": ["HSE06's band edges were sought on its k-mesh, at points where the ground state's bands lie at or near their edges, and where its own levels pointed to a narrower gap. So a place that symmetry doesn't fix is usually taken from those bands, and is only rough.", "Coordinates of k are in the reciprocal axes of the conventional cell."], "values": {"band_gap_eV": 4.06, "gap_type": "indirect", "valence_top_at": "zone-boundary point k = (0, 0, 1.5)", "conduction_bottom_at": "near k = (0.57, −0.14, 0.25)", "least_direct_gap_eV": 4.16, "least_direct_gap_at": "near k = (0, 0.1, 1.33)", "band_gap_with_spin_orbit_eV": 4.0}, "structure": {"cell": {"a": 7.413, "c": 20.262}, "sites": [["Na", "3a", 0, 0, 0], ["Na", "3a", 0, 0, 0.4826], ["Y", "3a", 0, 0, 0.6745], ["In", "3a", 0, 0, 0.1949], ["Br", "9b", 0.006, 0.3237, 0.7468], ["Br", "9b", 0.0177, 0.6154, 0.2529]], "relaxed_in": "r²SCAN+rVV10", "starting_structure": "a calculated one from the Alexandria database"}, "ground_state": {"method": "r²SCAN+rVV10", "program": "dft", "energy_above_hull_meV_per_atom": 32, "band_gap_eV": 3.47, "magnetic_order": "none"}, "notes_on_the_results": {"notes": ["The gap with spin–orbit coupling is HSE06's, less the 0.06 eV that the coupling takes from the gap in r²SCAN on this structure."], "on_the_method": {"known_error": "In our tests on ten ionic halides to which it gave 4 to 6 eV, HSE06 was 1.1 to 2.6 eV narrower than the measured band gap."}}, "run_times": {"this_property": ["HSE06 single point with band energies (10 atoms, 16 k-points, bands at 6 k-points): 24 s on 16 vCPUs (Intel Xeon).", "r²SCAN single point, 2 runs (10 atoms): 7 s (3×3×3 k-mesh) and 8 s (5×5×5 k-mesh) on 4 vCPUs.", "r²SCAN single point with band energies, 3 runs (10 atoms, 3×3×3 k-mesh): from 8 s (bands at 30 k-points) to 13 s (bands at 57 k-points) on 4 vCPUs (AMD EPYC), summing to 31 s.", "r²SCAN+SOC single point with band energies (10 atoms, 3×3×3 k-mesh, with a search for the band edges over many further k-points): 18 s on 16 vCPUs (Intel Xeon).", "Together these used 14 vCPU-minutes.", "Of these, the runs added for a study of the band edges with spin–orbit coupling (methods run: r²SCAN, r²SCAN+SOC) used 7.9 vCPU-minutes.", "A calculation may also rest on runs that weren't added for it."]}}